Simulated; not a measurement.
{"formula": "AsPS3", "space_group": "Ima2", "property": "electric field gradients and quadrupole couplings", "method": {"name": "r²SCAN+rVV10", "program": "dft", "known_error": "In our tests on 74 crystals, 83 quadrupole couplings of various elements lay typically 10% from the measured ones, and within 25% four times in five, though small ones can be far off."}, "notes": ["The gradients are for atoms at rest. Vzz is the tensor's principal value of largest size. A coupling is the size of eQVzz/h, for the isotope's tabulated quadrupole moment Q (Stone, IAEA, INDC(NDS)-0833, 2021). A site's number counts its element's sites in the structure's order.", "The remaining notes are on the crystal's structure and ground state.", "The gap in r²SCAN+rVV10 is typically 20 to 30% too narrow, by our tests."], "structure": {"cell": {"a": 13.107, "b": 6.995, "c": 7.409}, "sites": [["As", "4b", 0.25, 0.0749, 0], ["P", "4b", 0.25, 0.0968, 0.4075], ["S", "4b", 0.25, 0.6023, 0.0879], ["S", "8c", 0.1278, 0.095, 0.2215]], "relaxed_in": "r²SCAN+rVV10", "starting_structure": "a calculated one from the Alexandria database"}, "values": {"sites": {"As": {"Vzz_1e21_V_per_m2": -19.4, "asymmetry": 0.29, "Vzz_axis": "at 72° to its shortest bond (to S)", "isotope": "75As", "quadrupole_coupling_size_MHz": 146, "highest_NQR_line_MHz": 74.1}, "P": {"Vzz_1e21_V_per_m2": -5.0, "asymmetry": 0.78}, "S1": {"Vzz_1e21_V_per_m2": 15.8, "asymmetry": 0.02, "isotope": "33S", "quadrupole_coupling_size_MHz": 26.6, "highest_NQR_line_MHz": 13.3}, "S2": {"Vzz_1e21_V_per_m2": -19.7, "asymmetry": 0.47, "isotope": "33S", "quadrupole_coupling_size_MHz": 33.0, "highest_NQR_line_MHz": 17.1}}}, "ground_state": {"method": "r²SCAN+rVV10", "program": "dft", "energy_above_hull_meV_per_atom": 155, "magnetic_order": "none"}, "notes_on_the_results": {"notes": ["By Löwdin's projections, As's p orbital along the axis of Vzz holds 1.13 electrons, and the two across it 0.81 each on average. These counts move charge from anions to cations, so they compare only between sites with like neighbours, and to about 0.03 electron. In our tests such counts followed large changes of a gradient, but not always those of about 10%."]}, "run_times": {"this_property": ["r²SCAN+rVV10 single point with electric field gradients (10 atoms, 135 k-points): 43 s on 4 vCPUs (Intel Xeon).", "r²SCAN+rVV10 single point (10 atoms, 135 k-points): 43 s on 4 vCPUs (AMD EPYC).", "Together these used 5.7 vCPU-minutes."]}}